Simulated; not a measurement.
{"material": "amorphous Ti₀.₆Ta₀.₄O₂.₂ on Si", "family": "amorphous insulators on silicon, germanium and other cubic channels", "design": {"channel": "Si", "host": "Ti", "guest": "Ta", "share": 0.4, "nitrogen": 0}, "what": "one periodic stack of amorphous Ti₀.₆Ta₀.₄O₂.₂ and Si(001), with two interfaces", "formula": "Ta14Ti21O93Si88", "method": "A stack is periodic, with two abrupt interfaces on Si(001), and has no native oxide, interlayer, hydrogen or fixed charge. The insulator has just enough extra anions to take the electrons of the faces' cut bonds. The insulator was melted and quenched between the faces by the learned potential PET-MAD, with every mass set to 25 u, under restraints that keep the channel whole, its back bonds free of anions, the anions apart and the film unpolarised. Then r²SCAN relaxed it for up to about eight steps at one k-point, with the channel's inner planes held, and lined up the two sides by the potentials at their atoms. The insulator's edges are medians over 6 cells of the glass alone, which PET-MAD quenched and r²SCAN relaxed. They are from PBE0 with 1/ε∞ of exact exchange, in one snapshot of PET-MAD's zero-point and 300 K vibrations. The channel's edges are HSE06's at r²SCAN's lattice, with the valence edge raised as spin–orbit coupling raises r²SCAN's. The code is our DFT code, but for the channel's lattice and spin–orbit shift and the glass's ε∞, which are VASP's.", "check_against_measurements": {"summary": "This method failed its check, against internal photoemission from one group on 12 channels and photoemission from seven groups on silicon. Between channels, a change in the insulator's conduction edge over the channel's valence edge was 0.68 eV off (root mean square), where 0.5 was allowed and predicting no change gives 0.70. A change of insulator was 0.69 eV off for electrons, against 0.64, and 0.87 for holes, against 0.92. Without silica, both were about twice as far off as predicting no change. Against internal photoemission, the conduction edges of insulators other than silica lay 0.5 eV too low on silicon, on average, and 0.5 eV too high on germanium. Barriers for holes were 0.7 eV too high on average, and Al₂O₃'s and HfO₂'s on silicon 0.9 to 2.3 eV too high. Nine of the alloy channels weren't compared, SiGe among them. The channel's gap, which the barrier for electrons subtracts, is unchecked, as are the density, the permittivity and the bonds.", "properties": {}}, "caveats": ["The potential feels no long-range field, and it sets where the ions near the interface end up, and so the interface's dipole. Melting eight pairs again in r²SCAN moved their mean barriers by up to 0.7 eV, and the standard errors leave that out.", "A stack has a gap if r²SCAN gives it over 0.3 eV at its one k-point. The others are averaged in, and the mean is unsound if they are the majority.", "By our own rule, a cell is partly crystallised if its cations' strongest Bragg peak is over half a perfect crystal's. Glassy ones have 0.15 to 0.4 of it, and some lie between.", "The hybrid's gaps of these glasses can miss those of real films by about 2 eV either way. Silica's is 9.9 eV against a measured 8.9 (Afanas'ev and Stesmans, 2000)."], "against_photoemission": "This very pair wasn't compared. In the check's TiO₂ on Si, the barrier for holes is 1.13 eV above one group's measured value. This design may miss by another amount.", "this_stack": {"electron_barrier_ev": 0.279, "hole_barrier_ev": 3.583, "r2scan_gap_at_one_k_point_ev": 0.417}, "mean_of_all_stacks": {"electron_barrier_ev": null, "hole_barrier_ev": null, "percent_with_a_gap": 40.0}, "partly_crystallised": false, "strongest_bragg_peak_of_the_cations": 0.198, "mean_atom_of_the_channel_faces": {"bonds_to_insulator_anions": 2.062, "bonds_to_insulator_cations": 0.0, "bonds_along_the_face": 0.0, "share_with_under_four_bonds": 0.0}, "largest_force_left_ev_angstrom": 0.454, "quench_ps": 13.8, "structure_from_learned_potential": {"lattice_angstrom": [[10.88, 0.0, 0.0], [0.0, 10.88, 0.0], [0.0, 0.0, 30.333]], "sites_fractional": [["Si", 0.0137, 0.021, 0.4511], ["Si", 0.2386, 0.2137, 0.4511], ["Si", 0.0131, 0.5069, 0.4484], ["Si", 0.2137, 0.7224, 0.4486], ["Si", 0.5129, 0.0278, 0.4496], ["Si", 0.7221, 0.2339, 0.446], ["Si", 0.5039, 0.5131, 0.442], ["Si", 0.7093, 0.7216, 0.4537], ["Si", 0.1289, 0.3659, 0.4069], ["Si", 0.3723, 0.1192, 0.4011], ["Si", 0.114, 0.8729, 0.4059], ["Si", 0.3648, 0.6295, 0.4023], ["Si", 0.6176, 0.3723, 0.4005], ["Si", 0.8721, 0.1254, 0.4051], ["Si", 0.6183, 0.8736, 0.4079], ["Si", 0.8666, 0.623, 0.408], ["Si", 0.9994, 0.2489, 0.36], ["Si", 0.2447, 0.9923, 0.3592], ["Si", 0.9921, 0.7467, 0.3605], ["Si", 0.2463, 0.4951, 0.3594], ["Si", 0.4947, 0.2465, 0.3571], ["Si", 0.7477, 0.996, 0.3609], ["Si", 0.497, 0.7527, 0.3596], ["Si", 0.7491, 0.4993, 0.3593], ["Si", 0.125, 0.125, 0.3138], ["Si", 0.375, 0.375, 0.3138], ["Si", 0.125, 0.625, 0.3138], ["Si", 0.375, 0.875, 0.3138], ["Si", 0.625, 0.125, 0.3138], ["Si", 0.875, 0.375, 0.3138], ["Si", 0.625, 0.625, 0.3138], ["Si", 0.875, 0.875, 0.3138], ["Si", 0.0, 0.0, 0.269], ["Si", 0.25, 0.25, 0.269], ["Si", 0.0, 0.5, 0.269], ["Si", 0.25, 0.75, 0.269], ["Si", 0.5, 0.0, 0.269], ["Si", 0.75, 0.25, 0.269], ["Si", 0.5, 0.5, 0.269], ["Si", 0.75, 0.75, 0.269], ["Si", 0.125, 0.375, 0.2242], ["Si", 0.375, 0.125, 0.2242], ["Si", 0.125, 0.875, 0.2242], ["Si", 0.375, 0.625, 0.2242], ["Si", 0.625, 0.375, 0.2242], ["Si", 0.875, 0.125, 0.2242], ["Si", 0.625, 0.875, 0.2242], ["Si", 0.875, 0.625, 0.2242], ["Si", 0.0, 0.25, 0.1793], ["Si", 0.25, 0.0, 0.1793], ["Si", 0.0, 0.75, 0.1793], ["Si", 0.25, 0.5, 0.1793], ["Si", 0.5, 0.25, 0.1793], ["Si", 0.75, 0.0, 0.1793], ["Si", 0.5, 0.75, 0.1793], ["Si", 0.75, 0.5, 0.1793], ["Si", 0.125, 0.125, 0.1345], ["Si", 0.375, 0.375, 0.1345], ["Si", 0.125, 0.625, 0.1345], ["Si", 0.375, 0.875, 0.1345], ["Si", 0.625, 0.125, 0.1345], ["Si", 0.875, 0.375, 0.1345], ["Si", 0.625, 0.625, 0.1345], ["Si", 0.875, 0.875, 0.1345], ["Si", 0.0037, 0.0015, 0.0861], ["Si", 0.2485, 0.2464, 0.0887], ["Si", 0.9975, 0.5044, 0.0895], ["Si", 0.2465, 0.7532, 0.0862], ["Si", 0.4927, 0.0069, 0.0898], ["Si", 0.7532, 0.2451, 0.0905], ["Si", 0.4984, 0.5024, 0.0888], ["Si", 0.75, 0.7482, 0.0908], ["Si", 0.1201, 0.3756, 0.0462], ["Si", 0.3614, 0.116, 0.0411], ["Si", 0.1288, 0.8824, 0.0366], ["Si", 0.3741, 0.6269, 0.0414], ["Si", 0.6232, 0.365, 0.0484], ["Si", 0.8764, 0.1307, 0.0416], ["Si", 0.624, 0.8788, 0.0502], ["Si", 0.8684, 0.6239, 0.0434], ["Si", 0.9745, 0.2867, 0.9976], ["Si", 0.2787, 0.9686, 0.975], ["Si", 0.969, 0.7715, 0.9979], ["Si", 0.2696, 0.4679, 0.0019], ["Si", 0.4811, 0.2616, 0.0026], ["Si", 0.7602, 0.9812, 0.0038], ["Si", 0.4901, 0.7784, 0.0027], ["Si", 0.7523, 0.4755, 0.0024], ["Ti", 0.883, 0.341, 0.5299], ["O", 0.8504, 0.746, 0.8245], ["O", 0.9853, 0.7173, 0.9472], ["O", 0.8074, 0.5162, 0.7008], ["O", 0.8912, 0.8787, 0.5772], ["O", 0.2566, 0.1307, 0.6974], ["O", 0.2122, 0.6258, 0.8902], ["O", 0.7774, 0.8877, 0.7493], ["O", 0.1027, 0.3629, 0.8684], ["O", 0.5585, 0.0883, 0.5785], ["O", 0.6221, 0.7558, 0.8587], ["O", 0.9623, 0.9807, 0.4994], ["Ta", 0.7551, 0.0197, 0.8965], ["O", 0.948, 0.5637, 0.6341], ["O", 0.9727, 0.2623, 0.7603], ["Ti", 0.6163, 0.6324, 0.9195], ["Ti", 0.9393, 0.6283, 0.6933], ["Ta", 0.4308, 0.1709, 0.9018], ["O", 0.1202, 0.7769, 0.6094], ["Ti", 0.5779, 0.1234, 0.812], ["O", 0.85, 0.1149, 0.6026], ["O", 0.6308, 0.7067, 0.7766], ["O", 0.0124, 0.0078, 0.7604], ["O", 0.5551, 0.1264, 0.6755], ["O", 0.3211, 0.8195, 0.5803], ["Ta", 0.4163, 0.1438, 0.5429], ["O", 0.5218, 0.5167, 0.792], ["Ta", 0.8954, 0.117, 0.783], ["O", 0.3842, 0.7924, 0.8645], ["O", 0.5242, 0.2193, 0.9529], ["O", 0.6113, 0.6083, 0.4572], ["O", 0.4043, 0.9762, 0.6446], ["Ti", 0.9084, 0.7271, 0.8936], ["Ta", 0.9432, 0.7249, 0.5976], ["O", 0.796, 0.0054, 0.83], ["O", 0.5856, 0.8401, 0.5922], ["Ti", 0.8804, 0.1694, 0.6578], ["O", 0.5451, 0.5826, 0.5575], ["O", 0.0787, 0.4965, 0.7861], ["O", 0.9856, 0.0346, 0.6764], ["Ti", 0.7222, 0.8398, 0.8035], ["O", 0.8633, 0.3842, 0.9851], ["O", 0.4508, 0.0165, 0.4983], ["O", 0.3829, 0.3728, 0.9952], ["Ti", 0.5052, 0.6697, 0.833], ["O", 0.0476, 0.7762, 0.8586], ["O", 0.8657, 0.879, 0.9925], ["Ti", 0.8483, 0.4178, 0.6402], ["O", 0.2822, 0.5517, 0.5619], ["O", 0.3296, 0.0707, 0.9371], ["O", 0.609, 0.114, 0.878], ["Ti", 0.231, 0.4533, 0.8941], ["O", 0.8092, 0.8557, 0.9031], ["Ta", 0.4131, 0.0478, 0.7062], ["O", 0.7617, 0.2933, 0.493], ["O", 0.4343, 0.4605, 0.4856], ["Ti", 0.0849, 0.3263, 0.8023], ["O", 0.1178, 0.6105, 0.4584], ["Ti", 0.2446, 0.9313, 0.6149], ["O", 0.2378, 0.2822, 0.7924], ["Ta", 0.3664, 0.9252, 0.8131], ["O", 0.1656, 0.7153, 0.7828], ["O", 0.2106, 0.9252, 0.8394], ["O", 0.3946, 0.8861, 0.9892], ["O", 0.3114, 0.2263, 0.4974], ["Ti", 0.6548, 0.2083, 0.7173], ["O", 0.9327, 0.6835, 0.7505], ["Ti", 0.6485, 0.7167, 0.5587], ["O", 0.3056, 0.0745, 0.5782], ["O", 0.6623, 0.5223, 0.9631], ["O", 0.909, 0.7794, 0.6666], ["O", 0.7776, 0.6072, 0.8973], ["Ti", 0.5718, 0.983, 0.6229], ["O", 0.5788, 0.6183, 0.7037], ["Ta", 0.3909, 0.3886, 0.798], ["O", 0.3075, 0.9782, 0.7571], ["O", 0.1004, 0.0097, 0.5894], ["O", 0.4973, 0.2759, 0.8274], ["O", 0.5079, 0.5637, 0.8835], ["O", 0.193, 0.9058, 0.6766], ["O", 0.7179, 0.7646, 0.5049], ["O", 0.0315, 0.6625, 0.548], ["O", 0.3175, 0.4857, 0.8379], ["Ta", 0.9587, 0.0397, 0.5607], ["O", 0.1048, 0.5815, 0.6976], ["Ta", 0.2052, 0.703, 0.5568], ["O", 0.8195, 0.3982, 0.5824], ["O", 0.3239, 0.461, 0.7435], ["Ta", 0.215, 0.7954, 0.884], ["O", 0.2107, 0.4783, 0.9529], ["O", 0.9642, 0.4501, 0.4947], ["O", 0.7156, 0.1866, 0.7833], ["Ti", 0.8181, 0.4907, 0.8553], ["O", 0.9761, 0.2074, 0.5372], ["O", 0.3391, 0.6968, 0.7077], ["O", 0.6978, 0.0199, 0.9567], ["O", 0.9672, 0.5608, 0.8575], ["O", 0.1262, 0.1172, 0.4595], ["Ta", 0.2274, 0.603, 0.7381], ["Ta", 0.6667, 0.5256, 0.7464], ["O", 0.5105, 0.8969, 0.714], ["O", 0.97, 0.3077, 0.6492], ["Ti", 0.8396, 0.9279, 0.6947], ["Ti", 0.4926, 0.7432, 0.7313], ["O", 0.6211, 0.1293, 0.4587], ["O", 0.7243, 0.9541, 0.6565], ["O", 0.4501, 0.3122, 0.5624], ["O", 0.4087, 0.7561, 0.7869], ["O", 0.5558, 0.7466, 0.9561], ["O", 0.3992, 0.0741, 0.8465], ["O", 0.8908, 0.1084, 0.9078], ["O", 0.2061, 0.8777, 0.9379], ["O", 0.8395, 0.3435, 0.8815], ["O", 0.0362, 0.2548, 0.9499], ["O", 0.5597, 0.9512, 0.8059], ["Ti", 0.1345, 0.0191, 0.7112], ["Ti", 0.9745, 0.2536, 0.893], ["O", 0.8083, 0.1107, 0.7171], ["O", 0.2449, 0.7641, 0.4994], ["O", 0.3371, 0.3099, 0.8984], ["O", 0.5001, 0.146, 0.7523], ["O", 0.7465, 0.2834, 0.6666], ["Ti", 0.4293, 0.4696, 0.5448], ["Ta", 0.0103, 0.6606, 0.8046], ["O", 0.7792, 0.6623, 0.5877], ["O", 0.7756, 0.4972, 0.7979], ["O", 0.9913, 0.1832, 0.834], ["O", 0.6123, 0.3688, 0.7324]]}, "structure_after_r2scan": {"lattice_angstrom": [[10.88, 0.0, 0.0], [0.0, 10.88, 0.0], [0.0, 0.0, 30.333]], "sites_fractional": [["Si", 0.0206, 0.0271, 0.4497], ["Si", 0.2445, 0.2184, 0.4507], ["Si", 0.0197, 0.5145, 0.4474], ["Si", 0.2205, 0.7271, 0.4471], ["Si", 0.5184, 0.0331, 0.4498], ["Si", 0.7264, 0.2396, 0.4466], ["Si", 0.5097, 0.5221, 0.4415], ["Si", 0.7185, 0.7257, 0.4519], ["Si", 0.1328, 0.3694, 0.4075], ["Si", 0.3768, 0.1222, 0.4013], ["Si", 0.1179, 0.8765, 0.4055], ["Si", 0.3691, 0.6333, 0.4012], ["Si", 0.6202, 0.3762, 0.4013], ["Si", 0.8756, 0.1307, 0.4055], ["Si", 0.6228, 0.8779, 0.4086], ["Si", 0.8714, 0.6258, 0.4071], ["Si", 0.0028, 0.2524, 0.3598], ["Si", 0.2482, 0.9957, 0.3589], ["Si", 0.9958, 0.7493, 0.3598], ["Si", 0.2487, 0.4973, 0.3591], ["Si", 0.4981, 0.2496, 0.3572], ["Si", 0.7507, 0.9998, 0.3609], ["Si", 0.5015, 0.7564, 0.3592], ["Si", 0.7512, 0.5013, 0.359], ["Si", 0.125, 0.125, 0.3138], ["Si", 0.375, 0.375, 0.3138], ["Si", 0.125, 0.625, 0.3138], ["Si", 0.375, 0.875, 0.3138], ["Si", 0.625, 0.125, 0.3138], ["Si", 0.875, 0.375, 0.3138], ["Si", 0.625, 0.625, 0.3138], ["Si", 0.875, 0.875, 0.3138], ["Si", 0.0, 0.0, 0.269], ["Si", 0.25, 0.25, 0.269], ["Si", 0.0, 0.5, 0.269], ["Si", 0.25, 0.75, 0.269], ["Si", 0.5, 0.0, 0.269], ["Si", 0.75, 0.25, 0.269], ["Si", 0.5, 0.5, 0.269], ["Si", 0.75, 0.75, 0.269], ["Si", 0.125, 0.375, 0.2242], ["Si", 0.375, 0.125, 0.2242], ["Si", 0.125, 0.875, 0.2242], ["Si", 0.375, 0.625, 0.2242], ["Si", 0.625, 0.375, 0.2242], ["Si", 0.875, 0.125, 0.2242], ["Si", 0.625, 0.875, 0.2242], ["Si", 0.875, 0.625, 0.2242], ["Si", 0.0, 0.25, 0.1793], ["Si", 0.25, 0.0, 0.1793], ["Si", 0.0, 0.75, 0.1793], ["Si", 0.25, 0.5, 0.1793], ["Si", 0.5, 0.25, 0.1793], ["Si", 0.75, 0.0, 0.1793], ["Si", 0.5, 0.75, 0.1793], ["Si", 0.75, 0.5, 0.1793], ["Si", 0.125, 0.125, 0.1345], ["Si", 0.375, 0.375, 0.1345], ["Si", 0.125, 0.625, 0.1345], ["Si", 0.375, 0.875, 0.1345], ["Si", 0.625, 0.125, 0.1345], ["Si", 0.875, 0.375, 0.1345], ["Si", 0.625, 0.625, 0.1345], ["Si", 0.875, 0.875, 0.1345], ["Si", 0.0061, 0.9988, 0.0862], ["Si", 0.2525, 0.2425, 0.0888], ["Si", 0.0007, 0.5001, 0.0898], ["Si", 0.2481, 0.7526, 0.0868], ["Si", 0.4958, 0.0041, 0.0895], ["Si", 0.7566, 0.2417, 0.0907], ["Si", 0.4989, 0.502, 0.0895], ["Si", 0.7527, 0.7456, 0.091], ["Si", 0.1245, 0.3702, 0.0467], ["Si", 0.3692, 0.1163, 0.0397], ["Si", 0.1349, 0.8817, 0.0367], ["Si", 0.3737, 0.6252, 0.0419], ["Si", 0.6252, 0.3642, 0.0505], ["Si", 0.8785, 0.1245, 0.0407], ["Si", 0.6269, 0.8749, 0.05], ["Si", 0.8728, 0.6209, 0.0441], ["Si", 0.9816, 0.2794, 0.9983], ["Si", 0.2884, 0.9747, 0.9796], ["Si", 0.9783, 0.7685, 0.0019], ["Si", 0.2728, 0.4643, 0.0028], ["Si", 0.4878, 0.2646, 0.0039], ["Si", 0.7647, 0.9718, 0.0029], ["Si", 0.4915, 0.7741, 0.0039], ["Si", 0.7612, 0.4664, 0.0061], ["Ti", 0.8928, 0.3505, 0.5288], ["O", 0.8828, 0.7645, 0.8261], ["O", 0.0128, 0.7158, 0.952], ["O", 0.8436, 0.5276, 0.7033], ["O", 0.9127, 0.8936, 0.5789], ["O", 0.2818, 0.1469, 0.6947], ["O", 0.266, 0.6334, 0.8994], ["O", 0.8065, 0.9094, 0.7481], ["O", 0.1174, 0.3757, 0.87], ["O", 0.5794, 0.1022, 0.5756], ["O", 0.6556, 0.8132, 0.8544], ["O", 0.9688, 0.9864, 0.4985], ["Ta", 0.7646, 0.0244, 0.896], ["O", 0.9795, 0.5798, 0.6357], ["O", 0.9976, 0.2703, 0.7597], ["Ti", 0.6391, 0.6207, 0.9263], ["Ti", 0.9715, 0.6456, 0.6949], ["Ta", 0.4442, 0.1732, 0.9038], ["O", 0.1435, 0.7925, 0.609], ["Ti", 0.5932, 0.144, 0.8097], ["O", 0.8764, 0.1301, 0.6022], ["O", 0.6595, 0.7284, 0.7785], ["O", 0.0388, 0.0219, 0.7599], ["O", 0.5818, 0.1463, 0.6727], ["O", 0.3415, 0.8421, 0.577], ["Ta", 0.4316, 0.1587, 0.5412], ["O", 0.5413, 0.5383, 0.7848], ["Ta", 0.9167, 0.1268, 0.7816], ["O", 0.4188, 0.8046, 0.8602], ["O", 0.5383, 0.2202, 0.9547], ["O", 0.6179, 0.615, 0.4577], ["O", 0.4332, 0.9887, 0.6433], ["Ti", 0.9437, 0.7405, 0.8988], ["Ta", 0.9662, 0.74, 0.5979], ["O", 0.8185, 0.0182, 0.829], ["O", 0.6119, 0.8543, 0.5898], ["Ti", 0.9112, 0.1866, 0.6563], ["O", 0.5701, 0.5937, 0.5565], ["O", 0.0756, 0.4993, 0.7911], ["O", 0.014, 0.0513, 0.6751], ["Ti", 0.7612, 0.8596, 0.8048], ["O", 0.871, 0.3782, 0.9872], ["O", 0.4571, 0.0234, 0.4992], ["O", 0.3903, 0.3753, 0.9931], ["Ti", 0.5497, 0.7018, 0.8294], ["O", 0.088, 0.7649, 0.862], ["O", 0.8679, 0.8675, 0.9921], ["Ti", 0.8802, 0.4342, 0.6401], ["O", 0.3054, 0.5692, 0.5646], ["O", 0.3415, 0.0759, 0.9373], ["O", 0.6187, 0.1212, 0.8763], ["Ti", 0.2507, 0.4568, 0.8965], ["O", 0.8724, 0.8872, 0.9027], ["Ta", 0.4407, 0.0676, 0.7035], ["O", 0.7679, 0.301, 0.4936], ["O", 0.4397, 0.4755, 0.4863], ["Ti", 0.1014, 0.3355, 0.8035], ["O", 0.1242, 0.6171, 0.4588], ["Ti", 0.2678, 0.9493, 0.6127], ["O", 0.2595, 0.3048, 0.7917], ["Ta", 0.3855, 0.9425, 0.8113], ["O", 0.1913, 0.7185, 0.7854], ["O", 0.2357, 0.9293, 0.84], ["O", 0.4058, 0.8844, 0.9862], ["O", 0.3201, 0.2355, 0.4969], ["Ti", 0.6824, 0.2241, 0.7148], ["O", 0.9589, 0.7009, 0.7519], ["Ti", 0.6737, 0.7264, 0.5578], ["O", 0.3277, 0.0991, 0.5815], ["O", 0.6732, 0.4988, 0.9631], ["O", 0.9348, 0.7941, 0.6674], ["O", 0.7979, 0.6432, 0.9078], ["Ti", 0.5975, 0.9978, 0.6195], ["O", 0.6294, 0.6482, 0.703], ["Ta", 0.4095, 0.4125, 0.7968], ["O", 0.3304, 0.993, 0.7543], ["O", 0.1248, 0.0209, 0.5837], ["O", 0.5176, 0.298, 0.8222], ["O", 0.5971, 0.5732, 0.8693], ["O", 0.2189, 0.9222, 0.6754], ["O", 0.7372, 0.7686, 0.5034], ["O", 0.0527, 0.6768, 0.5483], ["O", 0.3457, 0.4992, 0.8411], ["Ta", 0.9788, 0.052, 0.5578], ["O", 0.1425, 0.6246, 0.6993], ["Ta", 0.2262, 0.7176, 0.556], ["O", 0.8435, 0.411, 0.5835], ["O", 0.3356, 0.4935, 0.7435], ["Ta", 0.2501, 0.7993, 0.8859], ["O", 0.209, 0.47, 0.9537], ["O", 0.9694, 0.4624, 0.4947], ["O", 0.737, 0.197, 0.7813], ["Ti", 0.8112, 0.5234, 0.8596], ["O", 0.9908, 0.2194, 0.5342], ["O", 0.3887, 0.7237, 0.6989], ["O", 0.7036, 0.0055, 0.9545], ["O", 0.9686, 0.5778, 0.8613], ["O", 0.1351, 0.1192, 0.4609], ["Ta", 0.2748, 0.6483, 0.7355], ["Ta", 0.6963, 0.5397, 0.746], ["O", 0.5448, 0.9234, 0.7137], ["O", 0.0024, 0.3237, 0.6479], ["Ti", 0.8647, 0.9443, 0.6929], ["Ti", 0.532, 0.7674, 0.7287], ["O", 0.6251, 0.1363, 0.4608], ["O", 0.7488, 0.9695, 0.655], ["O", 0.4707, 0.3264, 0.5601], ["O", 0.4307, 0.7665, 0.7812], ["O", 0.5578, 0.7312, 0.9574], ["O", 0.4105, 0.093, 0.844], ["O", 0.8725, 0.1434, 0.9068], ["O", 0.2218, 0.8868, 0.9371], ["O", 0.8481, 0.377, 0.8822], ["O", 0.0413, 0.2558, 0.949], ["O", 0.5704, 0.9772, 0.8014], ["Ti", 0.1611, 0.0362, 0.7098], ["Ti", 0.9784, 0.2755, 0.8932], ["O", 0.8356, 0.1277, 0.715], ["O", 0.2604, 0.7705, 0.4975], ["O", 0.3584, 0.3191, 0.8994], ["O", 0.5229, 0.1687, 0.7485], ["O", 0.7783, 0.3011, 0.666], ["Ti", 0.4486, 0.4851, 0.545], ["Ta", 0.0324, 0.6644, 0.806], ["O", 0.8039, 0.6736, 0.5886], ["O", 0.7943, 0.5193, 0.7995], ["O", 0.0008, 0.1997, 0.835], ["O", 0.6424, 0.3856, 0.7293]]}, "definitions": "The barrier for holes is the channel's valence edge less the insulator's, and that for electrons is the insulator's conduction edge less the channel's. By our own rule, the glass's valence edge passes over one filled level for every 20 anions, which in oxides usually puts it 0.2 to 0.7 eV under the highest, and with nitrogen can put it further. Its conduction edge passes over up to as many empty levels that are spread over fewer than ten atoms.", "notes_on_the_results": {"why_null": "Most of this design's stacks have no gap, so charge can cross their interfaces and pin the line-up. The mean barriers are left null, as are those of each stack with no gap."}, "run_times": ["r²SCAN and HSE06 on the channel's crystal in our DFT code (8 atoms): 26 s on 16 vCPUs (Intel Xeon).", "melt, quench and vibrations of the glass with PET-MAD, 6 runs (96 atoms): 2,387 to 5,076 s each on 4 vCPUs (AMD EPYC).", "r²SCAN relaxation of the glass in our DFT code, 6 runs (96 atoms): 138 to 1,057 s each on 16 vCPUs (AMD EPYC, Intel Xeon).", "levels of the glass in our DFT code, once with HSE06 and twice with dielectric-dependent PBE0, 6 runs (96 atoms): 223 to 655 s each on 16 vCPUs (AMD EPYC, Intel Xeon).", "melt and quench of the insulator on the channel with PET-MAD, 10 runs (216 atoms): 521 to 1,185 s each on 16 vCPUs (AMD EPYC, Intel Xeon).", "r²SCAN relaxation of the stack in our DFT code, 10 runs (216 atoms): 152 to 399 s each on 16 vCPUs (AMD EPYC, Intel Xeon)."]}